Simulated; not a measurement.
{"formula": "Pr2Re3B6", "space_group": "C2/c", "property": "optical response and colour of a metal", "method": {"name": "r²SCAN", "program": "our DFT code", "known_error": "In our tests on 21 metals, its reflectance near 633 nm missed the measured one by 4 percentage points in the median, but by 19 to 28 in copper, TiN and AuAl₂, and in an earlier test by 38 in VN."}, "notes": ["The spectrum is that of independent particles, without local fields or spin–orbit coupling. The free electrons' damping isn't calculated, but taken as 0.1 eV. The transitions between bands are smeared by 0.1 eV, and their lifetimes, which would smooth peaks and dips, are left out.", "A reflectance is a flat surface's at normal incidence, and the colour is that of its mirror reflection in daylight. They and ε are means over polarisations. The film is free-standing and has that mean ε, and the sunlight is AM1.5G. The sphere is far smaller than the wavelength, and a value for a range is a mean over photon energy.", "The 4f electrons of Pr are held in the core, so every transition from or to them is missing.", "The lowest plasmon is taken as the first energy at which ε₁ rises through zero with an ε₂ under 2, or under 5 if that zero is sharp. The strongest peak of energy loss can lie far higher. Over 8 eV ε₁ often grazes zero, so the plasmon can be many eV wide, and another zero could have counted. Its energy hasn't been tested against measurement.", "The remaining notes are on the crystal's structure and ground state.", "Pr is calculated as trivalent, with its 4f electrons held in the core, so their moment and levels are left out. Its PAW file is pslibrary's, regenerated with an added f projector that was set by agreement with VASP.", "The ground state's values with spin–orbit coupling are our DFT code's without it, plus the changes that VASP finds in r²SCAN, since our DFT code can't add it with our PAW files that hold 4f electrons in the core."], "structure": {"cell": {"a": 6.809, "b": 10.669, "c": 7.624, "beta": 91.01}, "sites": [["Pr", "8f", 0.2334, 0.1746, 0.1735], ["Re", "4e", 0, 0.917, 0.25], ["Re", "8f", 0.103, 0.4079, 0.4124], ["B", "8f", 0.1054, 0.045, 0.4673], ["B", "8f", 0.1289, 0.2132, 0.5204], ["B", "8f", 0.1965, 0.455, 0.1325]], "relaxed_in": "r²SCAN", "starting_structure": "a measured one from the Crystallography Open Database"}, "values": {"unscreened_plasma_energy_of_free_electrons_eV": 2.3, "least_unscreened_plasma_energy_over_polarisations_eV": 1.86, "polarisation_of_plasmon_and_onset": "in the direction in which the crystal conducts best", "lowest_plasmon_eV": 18.13, "interband_onset_eV": null, "reflectance_percent": {"450 nm": 46, "550 nm": 48, "633 nm": 50, "650 nm": 50}, "permittivity_at_633_nm": {"ε1": 8.7, "ε2": 21}, "interband_ε2": {"0.5 eV": 38, "0.75 eV": 30, "1 eV": 24, "1.25 eV": 20, "1.5 eV": 21, "2 eV": 21, "3 eV": 16, "5 eV": 11}, "colour_CIELAB": {"L*": 75, "a*": 1, "b*": 2, "C*": 3}, "sunlight_absorbed_by_an_opaque_piece_percent": 50, "daylight_through_a_10_nm_film_percent": 23, "width_of_hyperbolic_range_eV": 0.0, "absorption_of_a_small_sphere_in_water_um2_per_um3": {"400 to 700 nm": 11, "700 to 1350 nm": 4.5}, "mean_interband_ε2_from_800_to_2500_nm": 26}, "ground_state": {"method": "r²SCAN", "program": "our DFT code", "energy_above_hull_meV_per_atom": 8, "magnetic_order_without_4f_moments": "none"}, "notes_on_the_results": {"notes": ["The free electrons' plasma energy is 2.30 eV (2.8 at 30° from c, 2.1 at 31° from a and 1.9 along b). The plasmon is given for light polarised in the direction in which the crystal conducts best. That polarisation's ε₁ first rises through zero at 0.82 eV, but with an ε₂ of 21 that is too damped to count as a plasmon. The lowest zero that is sharp, or has little loss, is the plasmon at 18.13 eV.", "For light polarised in the direction in which the crystal conducts best, the ε₂ of the transitions between bands is already over 1 at 0.3 eV, the lowest energy that is looked at, so no onset is given. A clear window, in which it stays under 1 just above the plasmon, is looked for only where the plasmon lies under 5 eV.", "At 633 nm, depending on the polarisation, the reflectance runs from 46 to 53%, a contrast of 8 points by the unrounded values.", "The absorption of a small sphere of it in water has no strong, clear peak between 0.5 and 5 eV, but rises to 39 μm² per μm³ by 5 eV. The sphere's plasmon needs ε₁ near −3.5 and a small ε₂.", "From 6.33 eV to 6.89 eV, ε₁ is negative for one polarisation and positive for another, and that is the widest of several such stretches. But to count as hyperbolic it has to be larger in size than ε₂ in both, and no such range is 0.05 eV wide. Within that stretch it comes nearest at 6.75 eV, where ε is −0.61 + 10i at 15° from a and 0.48 + 8.3i along b."]}, "run_times": {"this_property": ["Our DFT code, r²SCAN single point with independent-particle optics (22 atoms, 240 k-points, 138 empty bands): 52 min on 16 vCPUs (AMD EPYC)."]}}